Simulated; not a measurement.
{"material": "amorphous SiO₂/largely crystalline HfO₂ with an oxide layer of 75% V and 25% Mg", "family": "dipole layers between amorphous silica and largely crystalline hafnia", "design": {"dopant": "Mg", "codopant": "V", "share": 75}, "added_cations_1e14_per_cm2": {"Mg": 1.81, "V": 5.44}, "method": "Learned potentials made this structure. NEP89 quenched the two films, and PET-MAD relaxed them, and then, with every mass set to 25 u, melted the middle of the stack at 5000 K, held it at 3200 K for 4.5 ps, cooled it to 1400 K in 9 ps and then to 100 K, and relaxed it. r²SCAN at 500 eV (PAW, Γ point, dipole correction) then relaxed it for up to 12 steps, towards 0.12 eV/Å. Atoms tagged 0 stayed where the potentials put them, and those tagged 2 moved as one body. The undoped stacks' and crystalline oxides' values were calculated beforehand in the DFT code, with the same PAW files. A threshold shift is the vacuum step of a blank, which is the same stack with a layer of HfO₂, less this stack's.", "check_against_measurements": "This method missed its check: for six elements, differences between mean shifts were 0.32 V off, where 0.25 was allowed and predicting no change gives 0.44. That supports a large change's direction, and not its size. The other quantities are unchecked. No measured shift was compared for V.", "limits": "There is no silicon channel, gate metal or fixed charge, and the layer was put at the interface by hand. The potentials have no explicit long-range electrostatics. PET-MAD's energies favour large dipoles more than r²SCAN's do, so it probably exaggerates differences between layers. The slab's free faces can set its gap. The melt's height is fixed by an assumed volume for each oxide, which the added thickness mostly repeats.", "note": "This is one small glass. Its step scatters from glass to glass by 0.6 to 1.2 V, depending on the layer, so only the mean of many is a prediction. A state's shares are as the DFT code divides it among the atoms, and another division would give other shares.", "zero_of_the_shifts": "The blank only adds HfO₂ to HfO₂, which should shift nothing, yet its vacuum step lies 0.26 ± 0.05 V from that of the stack with no layer, for an unknown cause. So the zero of these shifts is unsure by about that much, and those from the blank were mostly more negative than the measured ones. This layer's mean shift is negative from the blank and positive from the stack with no layer, so the calculation doesn't show which way it moves a threshold.", "threshold_shift_of_all_cells_V": {"mean": -0.154, "standard_error": 0.07, "cells": 122, "mean_from_the_stack_with_no_layer": 0.121}, "r2SCAN": {"vacuum_step_hafnia_less_silica_eV": -1.893, "slab_gap_eV": 2.252, "highest_filled_state_shares": {"Si": 0.0, "O": 0.95, "Hf": 0.05, "Mg": 0.0, "V": 0.0}, "lowest_empty_state_shares": {"Si": 0.0, "O": 0.24, "Hf": 0.03, "Mg": 0.0, "V": 0.73}, "threshold_shift_V": 0.5, "largest_force_left_eV_per_angstrom": 0.112, "dopants": {"Mg": {"effective_coordination_number": 5.46, "oxygen_bond_angstrom": 2.06, "share_of_its_oxygens_on_Si": 0.1, "share_of_its_oxygens_on_Hf": 0.6}, "V": {"effective_coordination_number": 4.06, "oxygen_bond_angstrom": 1.731, "share_of_its_oxygens_on_Si": 0.04, "share_of_its_oxygens_on_Hf": 0.8}}, "Si_O_Si_bridges": 46, "oxygens_on_one_Si": 4, "O_O_bonds": 0}, "structure_from_the_learned_potentials": {"cell_angstrom": [10.5, 10.5, 29.0], "elements": "Si O O O O O O O O O Si Si O Si O O O O O Si O O Si Si Si O O Si O O O O O Si Si Si Si O O O Si O Si O O Si O Si O O O O O O O Si Si O O Si O Si Si O O Si O O O O O Si Hf Hf O Hf Hf O O O Hf O Hf O O O O O O O O O O O Hf Hf O O O O O O O O O O O Hf O O O Hf O Hf Hf O Hf O O Hf O Hf Hf O O Hf O O Hf O O Hf Hf O Hf O O O Hf O Hf O O Hf O O O O O O Mg V O O O O O O V O V O V O O Mg O V V", "tags": "0100100000001111101000011001101000111101010101101010101100100110000111101112121222122222222111221122211212211212121112121222111221112121111212211111111111111111111111111", "positions_angstrom": [[1.001, 0.464, 6.074], [0.838, 9.364, 9.968], [0.733, 9.462, 5.447], [10.414, 1.648, 5.732], [2.748, 9.63, 11.897], [9.079, 9.995, 8.411], [3.467, 5.588, 7.286], [7.79, 6.24, 5.086], [2.524, 7.428, 5.46], [0.857, 7.606, 7.398], [3.625, 1.691, 6.537], [9.263, 5.832, 5.668], [1.398, 2.697, 10.648], [4.289, 9.895, 11.51], [6.448, 2.965, 11.904], [5.056, 6.77, 15.136], [7.382, 7.168, 11.978], [1.061, 4.887, 7.635], [9.271, 2.98, 11.758], [0.24, 6.236, 8.028], [2.949, 3.075, 7.024], [9.174, 3.035, 7.765], [0.988, 7.881, 5.796], [8.452, 6.516, 13.02], [2.486, 3.843, 10.908], [4.939, 6.402, 5.137], [7.831, 2.153, 5.707], [0.099, 2.069, 11.378], [0.134, 6.233, 9.642], [4.55, 7.909, 7.218], [4.976, 2.03, 9.844], [6.599, 3.22, 7.765], [0.977, 0.293, 7.679], [2.572, 4.368, 7.898], [7.829, 3.142, 11.05], [0.043, 10.447, 9.03], [0.508, 6.131, 11.233], [7.444, 9.117, 10.29], [10.41, 6.859, 5.076], [0.279, 9.509, 12.718], [3.802, 6.824, 6.252], [7.803, 2.118, 9.796], [9.294, 2.764, 6.142], [7.871, 4.468, 9.977], [5.089, 1.95, 5.87], [6.461, 7.987, 10.931], [2.99, 4.285, 9.438], [7.906, 3.385, 8.742], [0.601, 1.625, 12.843], [3.947, 0.714, 7.771], [4.771, 0.837, 12.15], [9.305, 6.053, 7.292], [10.192, 1.038, 10.189], [6.349, 5.993, 7.247], [7.49, 5.449, 13.873], [5.004, 2.302, 11.447], [7.565, 9.588, 8.741], [6.233, 4.165, 5.311], [1.621, 5.008, 11.6], [6.339, 5.727, 5.641], [6.504, 0.295, 8.516], [5.001, 0.654, 8.976], [1.269, 9.048, 11.522], [2.498, 0.951, 5.626], [7.126, 8.416, 7.722], [6.422, 2.822, 6.178], [9.533, 4.225, 5.416], [9.651, 5.895, 12.097], [5.818, 7.216, 9.611], [3.786, 3.346, 11.76], [4.405, 9.978, 9.9], [5.906, 7.376, 7.953], [1.606, 3.091, 19.641], [8.745, 2.672, 19.758], [4.899, 0.684, 18.582], [8.737, 6.987, 23.496], [5.159, 8.192, 19.709], [1.733, 8.241, 21.911], [3.502, 9.515, 20.199], [1.736, 0.267, 22.106], [3.486, 9.653, 22.395], [5.236, 8.241, 21.913], [3.326, 7.347, 16.325], [10.489, 5.837, 23.919], [3.486, 3.03, 23.866], [8.736, 5.515, 22.109], [10.486, 8.277, 23.868], [5.234, 2.991, 21.91], [6.982, 3.029, 23.865], [6.985, 8.28, 23.871], [3.487, 0.59, 23.92], [4.27, 1.244, 16.16], [3.729, 4.172, 20.198], [1.822, 5.108, 19.054], [3.486, 4.402, 22.395], [10.486, 9.652, 22.397], [0.042, 1.675, 19.278], [5.291, 8.662, 11.868], [10.487, 3.029, 23.864], [6.985, 0.59, 23.924], [1.736, 2.992, 21.91], [6.953, 8.983, 20.114], [8.572, 3.965, 18.23], [3.487, 5.84, 23.922], [1.904, 7.723, 17.685], [8.735, 8.242, 21.913], [5.238, 0.266, 22.105], [0.067, 0.294, 14.188], [6.933, 5.461, 16.544], [5.235, 5.516, 22.106], [1.892, 10.235, 18.41], [6.986, 9.652, 22.399], [3.901, 9.245, 15.425], [1.738, 6.987, 23.493], [5.556, 2.53, 19.882], [4.67, 8.728, 17.729], [8.873, 8.241, 19.745], [8.735, 0.265, 22.11], [3.239, 7.029, 19.996], [5.237, 1.737, 23.493], [5.372, 6.303, 19.18], [8.736, 1.738, 23.495], [5.235, 6.987, 23.495], [6.984, 5.84, 23.919], [8.325, 6.448, 19.109], [0.009, 0.134, 17.675], [10.349, 4.09, 20.28], [10.487, 0.59, 23.92], [1.737, 1.739, 23.493], [0.166, 7.027, 19.811], [0.021, 9.508, 20.304], [1.641, 8.392, 19.623], [6.984, 4.403, 22.395], [1.862, 7.01, 15.086], [10.487, 4.403, 22.394], [2.766, 2.252, 18.125], [6.948, 4.01, 20.301], [7.193, 1.465, 19.852], [10.099, 5.466, 18.659], [1.739, 5.517, 22.103], [4.114, 3.228, 16.611], [3.482, 8.28, 23.865], [8.735, 2.991, 21.911], [0.057, 7.496, 15.628], [0.69, 1.375, 15.993], [7.318, 2.647, 15.723], [5.419, 3.472, 18.129], [9.465, 9.002, 17.989], [8.705, 1.085, 17.283], [6.463, 10.303, 16.03], [8.579, 4.35, 16.216], [6.118, 5.481, 15.072], [3.709, 5.474, 17.32], [5.133, 4.079, 15.086], [1.308, 7.454, 11.633], [9.872, 6.028, 16.755], [9.208, 7.386, 14.17], [2.402, 3.625, 15.593], [3.541, 5.558, 19.109], [8.655, 0.649, 14.483], [3.307, 0.654, 19.094], [3.328, 1.659, 20.428], [7.746, 1.086, 15.881], [10.126, 3.749, 15.144], [0.566, 3.667, 17.681], [6.873, 5.142, 18.606], [0.268, 9.493, 15.807], [4.804, 10.136, 16.496], [0.842, 3.147, 16.08]]}, "structure_after_r2SCAN": {"cell_angstrom": [10.5, 10.5, 29.0], "elements": "Si O O O O O O O O O Si Si O Si O O O O O Si O O Si Si Si O O Si O O O O O Si Si Si Si O O O Si O Si O O Si O Si O O O O O O O Si Si O O Si O Si Si O O Si O O O O O Si Hf Hf O Hf Hf O O O Hf O Hf O O O O O O O O O O O Hf Hf O O O O O O O O O O O Hf O O O Hf O Hf Hf O Hf O O Hf O Hf Hf O O Hf O O Hf O O Hf Hf O Hf O O O Hf O Hf O O Hf O O O O O O Mg V O O O O O O V O V O V O O Mg O V V", "tags": "0100100000001111101000011001101000111101010101101010101100100110000111101112121222122222222111221122211212211212121112121222111221112121111212211111111111111111111111111", "positions_angstrom": [[1.001, 0.464, 6.074], [0.915, 9.259, 9.784], [0.733, 9.462, 5.447], [10.414, 1.648, 5.732], [2.707, 9.628, 11.828], [9.079, 9.995, 8.411], [3.467, 5.588, 7.286], [7.79, 6.24, 5.086], [2.524, 7.428, 5.46], [0.857, 7.606, 7.398], [3.625, 1.691, 6.537], [9.263, 5.832, 5.668], [1.466, 2.584, 10.633], [4.267, 9.879, 11.495], [6.486, 2.893, 11.894], [4.804, 6.478, 14.521], [7.295, 7.058, 11.867], [1.061, 4.887, 7.635], [9.321, 2.907, 11.725], [0.24, 6.236, 8.028], [2.949, 3.075, 7.024], [9.174, 3.035, 7.765], [0.988, 7.881, 5.796], [8.402, 6.469, 12.882], [2.502, 3.781, 10.898], [4.939, 6.402, 5.137], [7.831, 2.153, 5.707], [0.144, 1.985, 11.341], [0.117, 6.203, 9.633], [4.55, 7.909, 7.218], [4.983, 2.01, 9.846], [6.599, 3.22, 7.765], [0.977, 0.293, 7.679], [2.572, 4.368, 7.898], [7.868, 3.083, 11.039], [0.06, 10.393, 8.986], [0.567, 6.086, 11.196], [7.416, 9.109, 10.288], [10.41, 6.859, 5.076], [0.13, 9.294, 12.337], [3.802, 6.824, 6.252], [7.832, 2.086, 9.768], [9.294, 2.764, 6.142], [7.886, 4.433, 10.006], [5.089, 1.95, 5.87], [6.407, 7.983, 10.893], [2.985, 4.27, 9.44], [7.906, 3.385, 8.742], [0.621, 1.458, 12.79], [3.947, 0.714, 7.771], [4.755, 0.811, 12.152], [9.305, 6.053, 7.292], [10.228, 0.941, 10.182], [6.349, 5.993, 7.247], [7.521, 5.233, 13.614], [5.021, 2.27, 11.444], [7.565, 9.588, 8.741], [6.233, 4.165, 5.311], [1.575, 4.888, 11.604], [6.339, 5.727, 5.641], [6.504, 0.295, 8.516], [5.001, 0.641, 8.969], [1.324, 8.925, 11.319], [2.498, 0.951, 5.626], [7.126, 8.416, 7.722], [6.422, 2.822, 6.178], [9.533, 4.225, 5.416], [9.703, 5.951, 12.061], [5.762, 7.215, 9.592], [3.816, 3.329, 11.754], [4.416, 9.96, 9.892], [5.906, 7.376, 7.953], [1.397, 2.788, 19.008], [8.493, 2.298, 19.085], [4.642, 0.289, 17.852], [8.49, 6.631, 22.829], [4.895, 7.844, 19.053], [1.486, 7.885, 21.245], [3.272, 9.172, 19.567], [1.49, -0.089, 21.44], [3.239, 9.298, 21.728], [4.989, 7.886, 21.247], [3.074, 7.059, 15.666], [10.242, 5.481, 23.253], [3.239, 2.674, 23.2], [8.489, 5.159, 21.443], [10.239, 7.921, 23.202], [4.988, 2.635, 21.243], [6.735, 2.673, 23.199], [6.739, 7.924, 23.204], [3.24, 0.234, 23.253], [4.067, 0.942, 15.491], [3.478, 3.788, 19.53], [1.595, 4.824, 18.492], [3.24, 4.046, 21.728], [10.239, 9.296, 21.731], [-0.143, 1.361, 18.7], [5.265, 8.649, 11.869], [10.24, 2.673, 23.198], [6.738, 0.234, 23.258], [1.49, 2.636, 21.244], [6.706, 8.633, 19.434], [8.336, 3.61, 17.589], [3.24, 5.484, 23.256], [1.571, 7.345, 17.064], [8.488, 7.886, 21.247], [4.991, -0.09, 21.439], [-0.14, -0.014, 13.835], [6.607, 5.198, 16.047], [4.988, 5.16, 21.44], [1.687, 9.865, 17.809], [6.739, 9.296, 21.733], [3.64, 8.946, 14.825], [1.491, 6.631, 22.827], [5.295, 2.177, 19.23], [4.375, 8.351, 17.102], [8.602, 7.87, 19.074], [8.488, -0.091, 21.444], [3.015, 6.71, 19.329], [4.99, 1.381, 22.827], [5.114, 5.928, 18.573], [8.489, 1.382, 22.828], [4.989, 6.631, 22.829], [6.738, 5.485, 23.253], [8.058, 6.08, 18.527], [-0.239, -0.208, 17.222], [10.099, 3.725, 19.645], [10.24, 0.234, 23.254], [1.49, 1.383, 22.827], [-0.106, 6.702, 19.238], [-0.264, 9.22, 19.548], [1.403, 8.029, 18.997], [6.738, 4.047, 21.728], [1.55, 6.782, 14.548], [10.24, 4.047, 21.728], [2.545, 1.882, 17.505], [6.698, 3.643, 19.649], [6.919, 1.111, 19.233], [9.853, 5.11, 18.083], [1.492, 5.161, 21.437], [3.912, 2.911, 15.913], [3.235, 7.925, 23.199], [8.488, 2.635, 21.245], [-0.126, 7.332, 15.471], [0.328, 1.158, 15.651], [7.091, 2.311, 15.283], [5.151, 3.136, 17.485], [9.321, 8.475, 17.242], [8.398, 0.675, 16.901], [6.218, 9.937, 15.481], [8.324, 4.146, 15.559], [5.92, 5.236, 14.531], [3.434, 5.156, 16.681], [5.005, 3.789, 14.463], [1.521, 7.346, 11.461], [9.611, 5.654, 16.2], [8.947, 7.436, 14.05], [2.192, 3.27, 14.957], [3.333, 5.213, 18.452], [8.432, 0.332, 14.076], [3.063, 0.333, 18.433], [3.166, 1.287, 19.808], [7.492, 0.746, 15.443], [9.888, 3.476, 14.583], [0.398, 3.406, 17.11], [6.628, 4.769, 18.009], [0.309, 9.32, 15.399], [4.554, 9.836, 15.902], [0.607, 2.877, 15.497]]}, "run_times": ["melt and quench of 2 cells with the learned potential PET-MAD, 64 runs (169 atoms): 4,422 to 5,879 s each on 4 vCPUs (AMD EPYC).", "r²SCAN relaxation, 128 runs (169 atoms): 109 to 1,428 s each on 16 vCPUs (AMD EPYC, Intel Xeon).", "HSE06 single point, 4 runs (169 atoms): 686 to 1,022 s each on 16 vCPUs (AMD EPYC)."]}